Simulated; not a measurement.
{"formula": "EuNpP2", "space_group": "R-3m", "property": "magnetic ground state among collinear orders", "method": {"name": "r²SCAN", "program": "dft", "known_error": "On compounds of Ce, Yb and the actinides in our tests, it told rightly whether a magnet has a net moment or is an antiferromagnet in 29 of 41, and gave moments to 30 of 43 that have no magnetic order."}, "notes": ["The moments are spins alone, and a site's is that within a sphere whose radius is about 0.4 of its atom's shortest bond.", "The values with spin–orbit coupling rest on a further run, with no atom moved and the spins started along c. All the others leave it out. A small change in an actinide's spin doesn't show that the coupling matters little.", "The polarisation is averaged over about 0.1 eV.", "Eu's filled 4f levels lie too high, and can add states of one spin at the Fermi level, so the polarisation may be far too large.", "r²SCAN puts Eu's filled 4f levels too high, which narrows the gap of a compound of divalent Eu or closes it, and its volume can be 5% too small.", "A partly filled 5f shell has several states in r²SCAN, and a calculation can end in one that is up to 0.1 eV per atom above the lowest, with another gap and another ranking of the magnetic orders. In our tests, r²SCAN's volumes for metals with moments on uranium, plutonium or americium ran from 6% too small to 15% too large.", "The moments on neptunium are the spins alone, without the orbital moment, which opposes the spin and is usually as large or larger. The real moments on neptunium, and their order, may be quite different, and in many such metals they vanish.", "r²SCAN can give a metal moments that are too large, or that the real one lacks, and can choose the wrong order."], "caution": "Some of these results are doubtful; see the notes after them.", "structure": {"cell": {"a": 4.094, "c": 20.455}, "sites": [["Eu", "3a", 0, 0, 0], ["Np", "3b", 0, 0, 0.5], ["P", "6c", 0, 0, 0.2442]], "relaxed_in": "r²SCAN", "starting_structure": "a guess, made by putting other elements into another crystal's structure, and relaxing or resizing it with learned potentials"}, "values": {"magnetic_order": "ferromagnetic", "kind_of_order_is_decided_in_this_method": true, "net_moment_μB_per_formula_unit": 10.0, "magnetisation_T": 1.18, "site_moments_μB": {"Eu": 6.58, "Np": 3.31, "P": -0.18}, "spin_polarisation_at_fermi_level_percent": 100, "whole_band_gap_of_the_insulating_spin_eV": 0.7, "with_spin_orbit": {"sizes_of_spin_moments_μB": {"Eu": 6.55, "Np": 3.13, "P": 0.17}, "net_spin_moment_μB_per_formula_unit": 9.85}, "without_it_on_the_same_k_points": {"sizes_of_spin_moments_μB": {"Eu": 6.58, "Np": 3.31, "P": 0.18}, "net_spin_moment_μB_per_formula_unit": 10.0}, "list_of_orders": [{"order": "parallel spins", "energy_meV_per_magnetic_atom": 0}, {"order": "spins opposed in none of the Np–Np pairs at 4.09 Å, all at 7.22 Å and half of the Eu–Np pairs at 4.15 Å", "energy_meV_per_magnetic_atom": 7.2}, {"order": "Eu opposed to Np (spins opposed in none of the Np–Np pairs at 4.09 Å, none at 7.22 Å and all of the Eu–Np pairs at 4.15 Å)", "energy_meV_per_magnetic_atom": 13.8}]}, "ground_state": {"method": "r²SCAN", "program": "dft", "energy_above_hull_meV_per_atom": 0}, "notes_on_the_results": {"notes": ["By their coarse meshes of k-points, the list's energies can be several meV off.", "This is the lowest state found from eight collinear starts. The list's distances and energies, per Eu or Np atom, are from rougher runs with fewer k-points, on the structure relaxed from parallel spins. With the two compared states relaxed and with the full k-points, the best other state lies 6.8 meV per Eu or Np atom higher. The list leaves out further states, from +26 up.", "It is a half-metal, with its gap in the minority spin. DFT can miss strong correlation in the 5f bands of neptunium, so the real states at the Fermi level may be quite different."]}}